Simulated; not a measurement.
{"formula": "La2Cu7Zn2Al", "space_group": "P2/m", "property": "optical response and colour of a metal", "method": {"name": "r²SCAN", "program": "dft", "known_error": "In our tests on 21 metals, its reflectance near 633 nm missed the measured one by 4 percentage points in the median, but by 19 to 28 in copper, TiN and AuAl₂, and in an earlier test by 38 in VN."}, "notes": ["The spectrum is that of independent particles, without local fields or spin–orbit coupling. The free electrons' damping isn't calculated, but taken as 0.1 eV. The transitions between bands are smeared by 0.1 eV, and their lifetimes, which would smooth peaks and dips, are left out.", "A reflectance is a flat surface's at normal incidence, and the colour is that of its mirror reflection in daylight. They and ε are means over polarisations. The film is free-standing and has that mean ε, and the sunlight is AM1.5G. The sphere is far smaller than the wavelength, and a value for a range is a mean over photon energy.", "r²SCAN puts the filled d bands of Cu too high, so any transitions from them begin too low, in a true metal by some tenths of an eV. r²SCAN misplaces the f levels of La, so the transitions from or to them are unreliable.", "The lowest plasmon is taken as the first energy at which ε₁ rises through zero with an ε₂ under 2, or under 5 if that zero is sharp. The strongest peak of energy loss can lie far higher. Over 8 eV ε₁ often grazes zero, so the plasmon can be many eV wide, and another zero could have counted. Its energy hasn't been tested against measurement."], "values": {"unscreened_plasma_energy_of_free_electrons_eV": 4.33, "least_unscreened_plasma_energy_over_polarisations_eV": 3.62, "polarisation_of_plasmon_and_onset": "in the direction in which the crystal conducts best", "lowest_plasmon_eV": 12.44, "interband_onset_eV": null, "reflectance_percent": {"450 nm": 48, "550 nm": 54, "633 nm": 70, "650 nm": 72}, "permittivity_at_633_nm": {"ε1": -10, "ε2": 9.4}, "interband_ε2": {"0.5 eV": 105, "0.75 eV": 69, "1 eV": 47, "1.25 eV": 29, "1.5 eV": 20, "2 eV": 8.9, "3 eV": 9.9, "5 eV": 8.2}, "plasmonic_quality_−ε1/ε2_at_633_nm": 1.1, "colour_CIELAB": {"L*": 80, "a*": 8, "b*": 8, "C*": 12}, "sunlight_absorbed_by_an_opaque_piece_percent": 32, "daylight_through_a_10_nm_film_percent": 40, "width_of_hyperbolic_range_eV": 0.0, "absorption_of_a_small_sphere_in_water_um2_per_um3": {"400 to 700 nm": 25, "700 to 1350 nm": 3.4}, "mean_interband_ε2_from_800_to_2500_nm": 50}, "structure": {"cell": {"a": 5.198, "b": 4.144, "c": 9.089, "beta": 90}, "sites": [["La", "2m", 0.2492, 0, 0.248], ["Cu", "1b", 0, 0.5, 0], ["Cu", "1e", 0.5, 0.5, 0], ["Cu", "1f", 0, 0.5, 0.5], ["Cu", "2m", 0.2467, 0, 0.5791], ["Cu", "2m", 0.2496, 0, 0.9215], ["Zn", "2n", 0.2487, 0.5, 0.7552], ["Al", "1h", 0.5, 0.5, 0.5]], "relaxed_in": "r²SCAN", "starting_structure": "a calculated one, made by putting other elements into a structure from the Materials Project or the Crystallography Open Database and relaxing it with the learned potential PET-OMat"}, "ground_state": {"method": "r²SCAN", "program": "dft", "energy_above_hull_meV_per_atom": 2, "magnetic_order": "none"}, "notes_on_the_results": {"notes": ["The free electrons' plasma energy is 4.33 eV (5.3 along b, 3.9 at 28° from a and 3.6 at 28° from c). The plasmon is given for light polarised in the direction in which the crystal conducts best. That polarisation's ε₁ first rises through zero at 3.77 eV, but with an ε₂ of 5.7 that is too damped to count as a plasmon. The lowest zero that is sharp, or has little loss, is the plasmon at 12.44 eV.", "For light polarised in the direction in which the crystal conducts best, the ε₂ of the transitions between bands is already over 1 at 0.3 eV, the lowest energy that is looked at, so no onset is given. A clear window, in which it stays under 1 just above the plasmon, is looked for only where the plasmon lies under 5 eV.", "At 633 nm, by axis, ε is −12 + 7.3i along b, −9.8 + 9.9i at 13° from c and −9.1 + 11i at 13° from a. Depending on the polarisation, the reflectance runs from 65 to 76%, a contrast of 11 points.", "The absorption of a small sphere of it in water has no strong, clear peak between 0.5 and 5 eV, but rises to 62 μm² per μm³ by 5 eV. The sphere's plasmon needs ε₁ near −3.5 and a small ε₂.", "From 3.78 eV to 4.76 eV, ε₁ is negative for one polarisation and positive for another. But to count as hyperbolic it has to be larger in size than ε₂ in both, and no such range is 0.05 eV wide. Within that stretch it comes nearest at 4.12 eV, where ε is −1.4 + 8.8i at 37° from c and 1.2 + 6.8i along b."]}, "run_times": {"this_property": ["r²SCAN single point with independent-particle optics (12 atoms, 320 k-points, 160-point k-mesh for the optics, 177 bands, k·p interpolation between the k-points): 59 s on 16 vCPUs (AMD EPYC)."]}}